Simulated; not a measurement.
{"formula": "Y4Rh3Au", "space_group": "P4/mmm", "property": "electric field gradients and quadrupole couplings", "method": {"name": "r²SCAN", "program": "dft", "known_error": "These runs use's own PAW data, which differ from the ground state's."}, "notes": ["The gradients are for atoms at rest. Vzz is the tensor's principal value of largest size. A coupling is the size of eQVzz/h, for the isotope's tabulated quadrupole moment Q (Stone, IAEA, INDC(NDS)-0833, 2021). A site's number counts its element's sites in the structure's order.", "Spin–orbit coupling is left out, which can move the gradients at and beside Au. In our tests it moved some heavy elements' by next to nothing, and Bi's in Bi₂Se₃ by over half."], "caution": "Some of these results are doubtful; see the notes after them.", "structure": {"cell": {"a": 3.426, "c": 14.138}, "sites": [["Y", "2g", 0, 0, 0.1212], ["Y", "2g", 0, 0, 0.3628], ["Rh", "1c", 0.5, 0.5, 0], ["Rh", "2h", 0.5, 0.5, 0.244], ["Au", "1d", 0.5, 0.5, 0.5]], "relaxed_in": "r²SCAN", "starting_structure": "a guess, made by putting other elements into another crystal's structure, and relaxing or resizing it with learned potentials"}, "values": {"sites": {"Y1": {"Vzz_1e21_V_per_m2": -0.93, "asymmetry": 0.0}, "Y2": {"Vzz_1e21_V_per_m2": -1.68, "asymmetry": 0.0}, "Rh1": {"Vzz_1e21_V_per_m2": null}, "Rh2": {"Vzz_1e21_V_per_m2": null}, "Au": {"Vzz_1e21_V_per_m2": 1.9, "asymmetry": 0.0, "Vzz_axis": "along c", "isotope": "197Au", "quadrupole_coupling_size_MHz": 25.2, "highest_NQR_line_MHz": 12.6}}}, "ground_state": {"method": "r²SCAN", "program": "dft", "energy_above_hull_meV_per_atom": 13, "magnetic_order": "none"}, "notes_on_the_results": {"notes": ["In 10²¹ V/m², Vzz comes out as +0.23 (asymmetry 0.00) at Rh1 and +0.11 (asymmetry 0.00) at Rh2. That isn't given as a value, since it changes much with the k-points.", "By Löwdin's projections in the DFT code, Au's d orbitals hold 9.62 electrons, and dxy + dx²−y² − (dxz + dyz)/2 − dz² is 0.00, with z along the axis of Vzz. These counts move charge from anions to cations, so they compare only between sites with like neighbours, and to about 0.03 electron. A positive imbalance makes Vzz more positive, but uneven p orbitals, which aren't counted, often outweigh it.", "The gradient at Au is less sure than the known error says. Those of linear gold(I) were 11 to 38% too small, and those of square-planar gold(III) up to 1.9 mm/s off, most of all where the measured one is near zero.", "At Y1 and Y2, a coarser mesh of k-points may change the gradient by up to a quarter, or by 0.04 × 10²¹ V/m² where it is small."]}, "run_times": {"this_property": ["r²SCAN single point with electric field gradients (8 atoms, 2,312 k-points): 56 s on 4 vCPUs (Intel Xeon).", "r²SCAN single point with electric field gradients on a coarser k-mesh as a check (8 atoms, 1,176 k-points): 87 s on 4 vCPUs (Intel Xeon).", "r²SCAN single point (8 atoms, 588 k-points): 21 s on 4 vCPUs (AMD EPYC).", "Together these used 11 vCPU-minutes."]}}